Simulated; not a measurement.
{"formula": "Rb2NaPaTe4", "space_group": "P2/m", "property": "spin–orbit splittings at the band edges", "method": {"name": "r²SCAN with spin–orbit coupling", "program": "dft", "known_error": "In our tests on 11 semiconductors with no atom heavier than tellurium, r²SCAN's split-off energies were typically 5% under the measured ones (in Carrier and Wei, arXiv:cond-mat/0403409), while its gaps are usually too narrow, and its spin splittings have had only one test against measurement (Sakano et al., arXiv:1205.3005)."}, "notes": ["The bands, and so the gap, were made self-consistent with spin–orbit coupling, with no atom moved.", "The crystal has an inversion, which with time reversal keeps every level twofold, so no band's spins are split.", "Coordinates of k are in the reciprocal axes of the conventional cell.", "The remaining notes are on the crystal's structure and ground state.", "Few compounds of Pa have been made, so a missing competing phase is likelier than usual.", "Without spin–orbit coupling, a narrow gap in r²SCAN+rVV10 of a compound of Sb, Te, Hg or Tl can be too wide as well as too narrow.", "With spin–orbit coupling a gap in r²SCAN+rVV10 is usually too narrow, so it needn't be nearer the real one than the gap without."], "values": {"r²SCAN_gap_without_the_coupling_eV": 0.95, "r²SCAN_gap_with_the_coupling_eV": 0.68, "valence_top_at": "near k = (0.33, 0, −0.42)", "conduction_bottom_at": "zone-boundary point k = (0.5, 0.5, 0)", "valence_spin_splitting_meV": 0, "valence_spin_splitting_coefficient_α_eV_Å": 0, "conduction_spin_splitting_meV": 0, "conduction_spin_splitting_coefficient_α_eV_Å": 0}, "structure": {"cell": {"a": 7.904, "b": 4.607, "c": 8.699, "beta": 107.23}, "sites": [["Rb", "1a", 0, 0, 0], ["Rb", "1e", 0.5, 0.5, 0], ["Na", "1f", 0, 0.5, 0.5], ["Pa", "1g", 0.5, 0, 0.5], ["Te", "2m", 0.2601, 0, 0.7005], ["Te", "2n", 0.2829, 0.5, 0.302]], "relaxed_in": "r²SCAN+rVV10", "starting_structure": "a calculated one from the Alexandria database"}, "ground_state": {"method": "r²SCAN+rVV10", "program": "dft", "energy_above_hull_meV_per_atom": 6, "magnetic_order": "none"}, "notes_on_the_results": {"notes": ["Without the coupling, neither edge is a threefold level that lies clear of the other bands, so no split-off energy is given."]}, "run_times": {"this_property": ["r²SCAN single point, 2 runs (8 atoms): 7 s (32 k-points) and 12 s (140 k-points) on 4 vCPUs (AMD EPYC).", "r²SCAN single point with band energies (8 atoms, 80 k-points, bands at 139 k-points): 8 s on 16 vCPUs (AMD EPYC).", "r²SCAN single point with band energies (8 atoms, 80 k-points, bands at 33 k-points): 15 s on 4 vCPUs (AMD EPYC).", "r²SCAN+SOC single point with band energies (8 atoms, 50 k-points, with a search for the band edges over many further k-points): 30 s on 16 vCPUs (Intel Xeon).", "Together these used 12 vCPU-minutes."]}}